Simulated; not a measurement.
{"formula": "CuAl2Se3I", "space_group": "Cm", "property": "refractive index and optical absorption", "method": {"name": "r²SCAN+rVV10 by independent particles, moved to HSE06's gap, without excitons, local fields, phonons or spin–orbit coupling", "program": "dft", "known_error": "In our tests on 54 crystals with direct gaps over 1.2 eV, it missed the refractive index measured below the gap by 3% on average, while Abbe numbers were about a quarter too high, and absorption near the edge was often only half the measured."}, "notes": ["If p, d or f levels of I form a band edge, spin–orbit coupling mixes them, which can brighten a weak or forbidden transition, though not one that parity forbids, and can shrink the spread between polarisations.", "The onsets share the error of HSE06's gap. In our tests on 80 compounds of Cu or Ag, HSE06 missed the measured gap by 0.35 eV on average, and was usually too narrow.", "The remaining notes are on the crystal's structure and ground state.", "r²SCAN binds monovalent Cu in halides too weakly against divalent Cu and the metal, by 0.3 to 0.5 eV for each Cu atom in our tests against measurement. So it makes the real CuCl, CuBr and CuI unstable, and halides with less Cu too stable.", "r²SCAN+rVV10 puts Cu's and Ag's filled d levels too high, so such a compound's gap is typically 0.6 to 1.1 eV too narrow, and can close."], "structure": {"cell": {"a": 13.094, "b": 3.881, "c": 6.955, "beta": 99.37}, "sites": [["Cu", "2a", 0, 0, 0], ["Al", "2a", 0.2611, 0, 0.7373], ["Al", "2a", 0.5081, 0, 0.4961], ["Se", "2a", 0.4456, 0, 0.8045], ["Se", "2a", 0.6977, 0, 0.5432], ["Se", "2a", 0.9467, 0, 0.3136], ["I", "2a", 0.2029, 0, 0.0661]], "relaxed_in": "r²SCAN+rVV10", "starting_structure": "a calculated one, made by putting other elements into a structure from the Materials Project or the Crystallography Open Database and relaxing it with the learned potential PET-OMat"}, "values": {"refractive_index_at_long_wavelengths": 2.38, "electronic_permittivity": 5.66, "refractive_index_at_589_nm": 2.51, "refractive_index_at_589_nm_by_polarisation": {"along b": 2.48, "at 4° from a": 2.51, "nearly perpendicular to the ab plane": 2.55}, "birefringence_at_long_wavelengths": 0.065, "birefringence_at_589_nm": 0.075, "abbe_number": null, "onset_of_direct_absorption_at_1_per_μm_eV": 2.84, "onset_above_band_gap_eV": 0.45, "onset_of_direct_absorption_at_10_per_μm_eV": 3.85, "direct_absorption_at_589_nm_per_μm": 0, "efficiency_of_an_ideal_solar_cell_0.5_μm_thick_by_direct_absorption_percent": 7.9}, "ground_state": {"method": "r²SCAN+rVV10", "program": "dft", "energy_above_hull_meV_per_atom": 28, "magnetic_order": "none"}, "notes_on_the_results": {"notes": ["Every transition is moved up by 0.77 eV, which makes the least direct gap 2.44 eV, as in HSE06. The band gap in HSE06 is 2.39 eV, and without phonons nothing is absorbed between the two.", "The transition across r²SCAN+rVV10's least direct gap, at Γ, is weak: its Kane energy 2|p|²/m is 0.93 eV, as a mean over polarisations. The first transition at that point whose mean Kane energy is 1 eV or more lies 0.40 eV higher.", "Direct absorption that is under 1 per μm, but can still matter in a thick piece, begins at the least direct gap of 2.44 eV.", "Some polarisation reaches 1 per μm at 2.50 eV, and at 3.02 eV all of them do, a spread of 0.52 eV. The first polarisation lies along b and the last nearly perpendicular to the bc plane, 90° apart. In between, the strongest absorption falls back to 1.4 per μm, at 2.72 eV.", "Up to 9 eV, the mean ε₂, smoothed by 0.1 eV, has a peak of 10 at 7.0 eV.", "The mean index rises by 0.1248 from 656 to 486 nm, for an Abbe number of 12.1, which doesn't count, since the crystal absorbs at or near those wavelengths.", "Sunlight (AM1.5G) offers 7.7 mA/cm² above the band gap of 2.39 eV, of which a film 500 nm thick on a mirror, with no reflection at its front, absorbs 4.1 by direct transitions. With only the radiative loss of a perfect absorber with that gap, a film's efficiency would be 7.9%."]}, "run_times": {"this_property": ["HSE06 single point with band energies (7 atoms, 64 k-points, bands at 2 k-points): 14 s on 16 vCPUs (Intel Xeon).", "r²SCAN+rVV10 single point with independent-particle optics (7 atoms, 96 k-points, 78 bands, k·p interpolation between the k-points): 69 s on 4 vCPUs (Intel Xeon).", "r²SCAN+rVV10 single point with independent-particle optics (7 atoms, 96 k-points, 1 k-point for the optics, 13 empty bands): 53 s on 4 vCPUs (Intel Xeon).", "Together these used 12 vCPU-minutes."]}}